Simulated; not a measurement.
{"formula": "Lu2Sn2O7", "space_group": "Fd-3m", "property": "point defect", "of": {"defect": "Zr on Lu's site"}, "method": {"name": "r²SCAN supercell at one k-point, searched from several starting structures in PBEsol, corrected for its size, and set against HSE06's band edges", "program": "VASP 6.6.1, with our DFT code for the band edges and the permittivity, and pydefect 0.10.1 for the correction", "known_error": "Twenty donors' levels were 0.15 eV from measured ones on average, but the seven deeper than 0.1 eV were 0.4 off and the worst 1.4; formation energies were 0.5 eV off for Schottky and Frenkel pairs, nearly all in halides, and a like calculation of neutral oxygen vacancies was 0.8 eV off."}, "notes": ["Charges from +1 to −1 were calculated, in a supercell of 88 atoms whose images lie 10.3 Å apart. There, at one mean-value k-point, away from Γ, VASP relaxed eleven defect structures with PBEsol, and then, with r²SCAN, the best at each charge that the defect held. A relaxation stops, often at its first step in the second functional, once it is predicted to gain under 4 meV more in the first or 8 meV in the second, and that gain is counted. One that runs out of steps may have up to 50 meV left. The size correction (after Kumagai and Oba) uses a static permittivity of 21.", "The remaining notes are on the crystal's structure and ground state.", "The gap in r²SCAN is typically 20 to 30% too narrow, by our tests."], "caution": "Some of these results are doubtful; see the notes after them.", "structure": {"origin_choice": 2, "cell": {"a": 10.3}, "sites": [["Lu", "16c", 0, 0, 0], ["Sn", "16d", 0.5, 0.5, 0.5], ["O", "8a", 0.125, 0.125, 0.125], ["O", "48f", 0.4098, 0.125, 0.125]], "relaxed_in": "r²SCAN", "starting_structure": "a calculated one from the Materials Project"}, "values": {"host_band_gap_eV": 4.42, "stable_charges": [1, 0, -1], "transition_levels": [{"charges": "+1/0", "above_valence_band_eV": 4.05, "below_conduction_band_eV": 0.37, "kind": "electron localised at the defect"}, {"charges": "0/-1", "above_valence_band_eV": 4.18, "below_conduction_band_eV": 0.24}], "formation_energy_with_fermi_level_at_valence_band_top_eV": {"+1": -2.13, "0": 1.92, "-1": 6.1}, "formation_energy_with_fermi_level_in_mid_gap_eV": 0.08, "growth_for_these_energies": {"favours_the_defect": "most", "chemical_potentials_from_elements_at_0_K_eV": {"Zr": -5.62, "Lu": -5.55}, "in_equilibrium_with": ["elemental Sn", "solid SnO₂ from the Materials Project", "solid ZrO₂ from the Materials Project"]}, "unpaired_electrons": {"+1": 0, "0": 1, "-1": 0}, "capture_of_a_carrier": {"charge_before": 0, "captures": "hole", "zero_phonon_line_eV": 4.05, "relaxation_energy_eV": 0.92, "mean_phonon_energy_meV": 64, "huang_rhys_factor": 14.4, "classical_barrier_to_nonradiative_capture_eV": 2.67, "emission_peak_if_radiative_eV": 3.13, "emission_width_at_300_K_eV": 0.62}}, "ground_state": {"method": "r²SCAN", "program": "our DFT code", "energy_above_hull_meV_per_atom": 0, "magnetic_order": "none"}, "notes_on_the_results": {"notes": ["Aligned by the mean electrostatic potential, HSE06's valence-band top lies 0.72 eV below r²SCAN's, and its conduction-band bottom 0.21 eV above r²SCAN's, whose gap is 3.49 eV with the supercell's settings. These values leave out spin–orbit coupling, which narrows the ground state's gap by 0.02 eV. Unless it is said below, a deep level stays put while those edges move, so its depth changes by that edge's shift.", "At the level (+1/0) the electron is localised on a single Zr (one with 8 O neighbours). Its energy is taken from the orbital that it fills, in the distorted cell with that orbital empty, since r²SCAN would spread it out, and moves with the conduction-band bottom from r²SCAN to HSE06.", "At a charge of +1, it has 8 O at 2.11 to 2.43 Å, where Lu had 8 O at 2.23 to 2.45 Å. At a charge of −1, it has 7 O at 1.98 to 2.36 Å, where Lu had 8 O at 2.23 to 2.45 Å (of which 1 O is now 3.14 Å away), and one O atom has moved 0.9 Å towards the defect's site. At a charge of 0 the defect has the localised electron. 83% of its orbital is on one Zr. The Zr's 8 bonds to O, of 2.11 to 2.43 Å, change by between −0.04 and +0.12 Å.", "At a charge of 0 the defect can capture a hole from the valence-band top, which frees 4.05 eV. The atoms then move, by 1.5 amu^½ Å in mass-weighted distance, and give 0.92 eV to phonons, so the emission peaks at 3.13 eV. Of that relaxation, 0.36 eV is the correction for the cell's size, mostly for the ions' polarisation beyond it. The motion and its forces are only those within the cell. By the forces that set off that motion, the phonons' mean energy is 64 meV, and so the Huang–Rhys factor is 14. That makes the band 0.57 eV wide at half its height in the cold, and 0.62 eV at 300 K. The two states' parabolas cross 2.7 eV up, which is the classical barrier to capture without light. Any error in HSE06's gap passes into these energies. Stiff modes rule the phonons' mean energy, so the Huang–Rhys factor is a lower bound. The hole is taken from its band's edge, though by this method it first traps itself in this crystal, by 0.39 eV, which would lower the zero-phonon line by as much. In our tests in GaN, this method's emission peaks were 0.15 to 0.9 eV too low.", "Where Zr has a partly filled d or f shell, its levels are less sure, since r²SCAN misplaces such a shell. At a charge of −1 the extra electrons spread widely from each of the search's usual starting structures that settled in PBEsol, whose conduction band lies too low. So four distorted starting structures were relaxed again at a k-point where that band lies 1.01 eV higher. The lowest structure that kept those electrons localised was relaxed in r²SCAN at the usual k-point, and kept them there too.", "O₂ is taken as no richer than at 1000 K and 1 bar, and all else is at 0 K. With the Fermi level less than 2.13 eV above the valence-band top its energy is below zero, so it would form until it had pushed the Fermi level back.", "The charge 0 is stable by only 0.07 eV, which is within this method's error, so it may not be stable at all. Only the nearest neighbours are listed, so longer bonds may be left out. HSE06 often makes so wide a gap too narrow, by a few tenths of an eV or, in the widest, by over 2 eV, so levels may lie further from one edge or both than is given, and one just inside the true gap may be missed. The edges' error also passes into the formation energies of charged states, and of those with a shallow or localised carrier."]}, "run_times": {"this_property": ["Our DFT code, r²SCAN single point (22 atoms, 4×4×4 k-mesh): 11 s on 4 vCPUs (AMD EPYC).", "Our DFT code, HSE06 single point (22 atoms, 3×3×3 k-mesh): 21 s on 16 vCPUs (AMD EPYC).", "Our DFT code, r²SCAN single point with band energies (22 atoms, 4×4×4 k-mesh, bands at 4 k-points): 11 s on 4 vCPUs (AMD EPYC).", "Our DFT code, r²SCAN DFPT Γ-point phonons, permittivity and Born charges with their ground state (22 atoms, 4×4×4 k-mesh, further k-points of its own for the field's response): 65 s on 16 vCPUs (AMD EPYC).", "pydefect, finite-size charge corrections, 17 runs: 2 to 5 s each on 4 vCPUs, summing to 55 s.", "Its runs, timed or not, include those on the perfect crystal, and any on an element, but not those behind its hull of competing phases."]}}